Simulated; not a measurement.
{"formula": "K2Zn2Mo3O12", "space_group": "P2_1/c", "property": "spin–orbit splittings at the band edges", "method": {"name": "r²SCAN with spin–orbit coupling", "program": "dft", "known_error": "In our tests on 11 semiconductors with no atom heavier than tellurium, r²SCAN's split-off energies were typically 5% under the measured ones (in Carrier and Wei, arXiv:cond-mat/0403409), while its gaps are usually too narrow, and its spin splittings have had only one test against measurement (Sakano et al., arXiv:1205.3005)."}, "notes": ["The bands, and so the gap, were made self-consistent with spin–orbit coupling, with no atom moved.", "The crystal has an inversion, which with time reversal keeps every level twofold, so no band's spins are split.", "Coordinates of k are in the reciprocal axes of the conventional cell.", "The remaining notes are on the crystal's structure and ground state.", "In a wide-gap oxide of Ti, V, Nb, Ta, Mo or W, the gap in r²SCAN is typically 0 to 15% below the measured edge of absorption, by our tests."], "values": {"r²SCAN_gap_without_the_coupling_eV": 3.87, "r²SCAN_gap_with_the_coupling_eV": 3.87, "valence_top_at": "near k = (0.21, 0.21, 0.21)", "conduction_bottom_at": "Γ", "valence_spin_splitting_meV": 0, "valence_spin_splitting_coefficient_α_eV_Å": 0, "conduction_spin_splitting_meV": 0, "conduction_spin_splitting_coefficient_α_eV_Å": 0}, "structure": {"cell": {"a": 6.985, "b": 9.062, "c": 20.334, "beta": 108.45}, "sites": [["K", "4e", 0.1054, 0.1197, 0.2892], ["K", "4e", 0.2982, 0.524, 0.0982], ["Zn", "4e", 0.2288, 0.1377, 0.1364], ["Zn", "4e", 0.4368, 0.5968, 0.5624], ["Mo", "4e", 0.0848, 0.1639, 0.9653], ["Mo", "4e", 0.3006, 0.7203, 0.3985], ["Mo", "4e", 0.4445, 0.6819, 0.7255], ["O", "4e", 0.0371, 0.1939, 0.4062], ["O", "4e", 0.055, 0.6528, 0.355], ["O", "4e", 0.1367, 0.2438, 0.5459], ["O", "4e", 0.1413, 0.5489, 0.5601], ["O", "4e", 0.2819, 0.6798, 0.2324], ["O", "4e", 0.3012, 0.0661, 0.9596], ["O", "4e", 0.3199, 0.5085, 0.7155], ["O", "4e", 0.3275, 0.6093, 0.8637], ["O", "4e", 0.3335, 0.1871, 0.7006], ["O", "4e", 0.3389, 0.751, 0.4886], ["O", "4e", 0.4868, 0.2213, 0.8508], ["O", "4e", 0.4962, 0.6021, 0.3872]], "relaxed_in": "r²SCAN", "starting_structure": "a calculated one from the Materials Project"}, "ground_state": {"method": "r²SCAN", "program": "dft", "energy_above_hull_meV_per_atom": 0, "magnetic_order": "none"}, "notes_on_the_results": {"notes": ["Without the coupling, neither edge is a threefold level that lies clear of the other bands, so no split-off energy is given."]}, "run_times": {"this_property": ["r²SCAN+SOC single point with band energies (76 atoms, 8 k-points, with a search for the band edges over many further k-points): 64 s on 16 vCPUs (AMD EPYC)."]}}